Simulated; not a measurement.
{"formula": "YRh2Sn", "space_group": "I4/mmm", "property": "relaxed structure and formation energy", "method": {"name": "r²SCAN", "program": "dft", "known_error": "On alloys and other crystals with few anions or none in our tests, it missed measured formation enthalpies by 0.05 eV per atom and volumes by 1.5% on average. Its competing phases and elements may have used one too. Put on one zero, their energies agreed within 0.13 meV per atom in nine of ten, but about one magnetic run in fifty ended in another state."}, "notes": ["The values with spin–orbit coupling rest on a further run, with no atom moved. All the others leave it out.", "The hull is built from a list of measured and predicted phases of these elements, in the same method. Most of those were relaxed by a learned potential and then loosely by DFT, which in a few left the potential's cell as it was.", "In our tests the cohesive energies of 22 transition metals missed by 0.4 eV per atom on average, and a compound carries its elements' errors in proportion.", "The states at the Fermi level are averaged over about 0.1 eV.", "The formation energy is relative to hcp Y (ferromagnetic in r²SCAN, unlike the real metal; the moments lower it by about 40 meV per atom), fcc Rh and grey Sn.", "r²SCAN puts grey tin, the reference for Sn, about 0.1 eV per atom too far below white tin, the metal (against the real difference in Mehl et al., arXiv:2010.07168). So a metal's formation energy can be about 0.1 eV too high for each Sn atom, as our fit to measured intermetallics also finds, with a wide scatter. That changes its energy above the hull only where elemental Sn is a competing phase."], "structure": {"cell": {"a": 4.498, "c": 7.117}, "sites": [["Y", "2a", 0, 0, 0], ["Rh", "4d", 0, 0.5, 0.25], ["Sn", "2b", 0, 0, 0.5]], "relaxed_in": "r²SCAN", "before_relaxation": {"source": "a calculated one from the Open Quantum Materials Database", "space_group": "I4/mmm", "cell": {"a": 4.533, "c": 7.16}, "sites": [["Y", "2a", 0, 0, 0], ["Rh", "4d", 0, 0.5, 0.25], ["Sn", "2b", 0, 0, 0.5]]}}, "values": {"formation_energy_eV_per_atom": -0.821, "energy_above_hull_meV_per_atom": 0, "cohesive_energy_eV_per_atom": 5.39, "band_gap_eV": 0.0, "states_at_fermi_level_per_eV_per_atom": 0.34, "unenhanced_sommerfeld_coefficient_mJ_per_K2_per_mol_of_atoms": 0.81, "density_g_per_cm3": 9.53, "volume_Å3_per_atom": 18.0, "magnetic_order": "none", "formation_energy_with_spin_orbit_eV_per_atom": -0.817, "band_gap_with_spin_orbit_eV": 0.0, "states_at_fermi_level_with_spin_orbit_per_eV_per_atom": 0.35, "dimensions_of_bonding": 3, "is_polar": false, "nearest_neighbours_Å": {"Rh–Sn": 2.87, "Y–Rh": 2.87}, "neighbours": {"Y": "8 Rh at 2.87 Å and 4 Sn at 3.18 Å [2 more Sn at 3.56 Å]", "Rh": "4 Y at 2.87 Å, 4 Sn at 2.87 Å and 4 Rh at 3.18 Å", "Sn": "8 Rh at 2.87 Å and 4 Y at 3.18 Å [2 more Y at 3.56 Å]"}, "lowest_mixture_of_other_formulas": [{"formula": "Y4Rh7Sn6", "space_group": "Im-3m", "share_of_atoms": 0.607, "formation_energy_eV_per_atom": -0.865, "structure_is_by_analogy": true}, {"formula": "YRh2", "space_group": "Fd-3m", "share_of_atoms": 0.268, "formation_energy_eV_per_atom": -0.774, "structure_is_from": "the Materials Project"}, {"formula": "YRh4Sn2", "space_group": "Pnma", "share_of_atoms": 0.125, "formation_energy_eV_per_atom": -0.653, "structure_is_by_analogy": true}], "energy_above_that_mixture_meV_per_atom": -7}, "notes_on_the_results": {"notes": ["DFT reaches this structure both by itself and after a learned potential has taken the relaxation's first steps. No distortion of lower symmetry was looked for, except any that an order of spins or orbitals brings, so the crystal may be unstable against one.", "Another structure of this formula, one from the Materials Project in space group Fm-3m, lies 11 meV per atom above the crystal.", "No lower state came from starting with parallel spins. The first, coarse run had moments, which died in the relaxation."]}, "run_times": {"relaxation_and_ground_state": ["The learned potential PET-MAD, first guess at the structure, which DFT may not use (4 atoms): 11 s on 4 vCPUs (AMD EPYC).", "r²SCAN single point, 5 runs (4 atoms): from 6 s (432 k-points, light settings) to 9 s (432 k-points, spin-polarised, light settings) on 4 vCPUs (AMD EPYC), summing to 39 s.", "r²SCAN relaxation, 3 runs (4 atoms): from 8 s (200 k-points, 4 steps) to 23 s (8×8×8 k-mesh, spin-polarised, 8 steps) on 4 vCPUs (AMD EPYC), summing to 50 s.", "r²SCAN relaxation (4 atoms, 15×15×15 k-mesh, 5 steps): 13 s on 16 vCPUs (AMD EPYC).", "r²SCAN single point with band energies (4 atoms, 600 k-points, bands at 307 k-points): 13 s on 4 vCPUs (AMD EPYC).", "r²SCAN single point with density of states (4 atoms, 2,025 k-points): 14 s on 4 vCPUs (AMD EPYC).", "r²SCAN+SOC single point with density of states (4 atoms, 2,025 k-points): 12 s on 16 vCPUs (AMD EPYC).", "Together these used 15 vCPU-minutes."]}}